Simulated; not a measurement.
{"conductor": "W (bcc)", "space_group": "Im-3m (229)", "shape": "a free-standing wire along [111]", "atoms_in_the_bare_cut's_repeat": "W5", "nominal_diameter_nm_at_r²SCAN's_lattice": 0.61, "series": ["The wires of W (bcc) along [111]"], "about": "The ballistic conductance counts the channels that are open along the current, with the atoms at rest. It's the most that this perfect periodic structure could pass, with ideal contacts, and isn't a resistivity: a real line conducts far less once it's longer than a mean free path, and roughness can scatter its surface's states most.", "method": "Plane-wave PAW DFT in VASP, in r²SCAN, PBEsol, RPBE and PBEsol+SOC, at 450 eV, with the datasets W_sv, about 11 Å of vacuum and no dipole correction. The structure is r²SCAN's, and in PBEsol and RPBE it's scaled evenly to that method's own bulk volume, without being relaxed again. PBEsol+SOC adds spin–orbit coupling to PBEsol's converged potential, without further self-consistency. The self-consistent run, which gives the work function, has a Gaussian smearing of 0.06 eV, and k-points that span 60 Å or more. In its fixed potential we took the bands and their slopes at 99 k-points in r²SCAN, on a mesh that is 5 times as fine near the Fermi level. Our own script then continued each level linearly across its cell of that mesh, found the chemical potential at 300 K, and averaged the number of open channels over the electrons' energies. The bulk's values are calculated likewise, along the same direction. The nominal diameter and cross-section are those of a cylinder that holds the conductor's atoms at the bulk's mean volume for an atom. The excess energy is at 0 K, over as much of the bulk crystal as its atoms make. 1 fΩ m² is 10⁻¹⁵ Ω m², and one quantum is 77.5 µS.", "structure_found_by": "Of the round cuts of about this diameter through the crystal, we took the one that breaks the fewest bonds for its girth, by a count of bonds and not by DFT. It keeps r²SCAN's bulk lattice along its axis, in the shortest repeat. PBEsol relaxed all its atoms, both as cut and from a shaken start with no symmetry. The shaken one ended no lower, to within 4 meV, so r²SCAN then relaxed the other. Longer repeats and other packings weren't searched, so it needn't be the lowest form, and a real wire might reconstruct or break up. r²SCAN's relaxation has 0.1 eV of smearing, and k-points that span 40 Å or more. With those it also tried a start with parallel moments and one with mixed signs. No moment of 0.1 μB stayed that lowers the cell by 3 meV, so the final runs start with no spin. r²SCAN was also searched again with its final run's settings, from parallel and mixed moments, and the lowest settled state is taken if it's over 3 meV lower, in that method alone and with no further relaxation.", "tests": "Our sums gave free electrons' exact conductance within 1% in one, two and three dimensions, but they can miscount at a node or a small gap, usually upwards, unless the mesh there is very fine. Several metals' bulk conductances are within about 1% of those that a second code, our DFT code, gave by another method, and CoSi's and CuAl2's within 3%. A finer mesh moved most tested bulks' by at most about 1%. In six wires, of Cu, Ru, Mo, NiAl, CoSi and NbAs, a cutoff of 600 eV, 5 Å more vacuum or denser k-points in the self-consistent run moved r²SCAN's conductance by at most 1.3%, its excess energy by 0.2% and its work function by 0.09 eV (2%). Two other settings matter more. ", "lab_check": "The conductance hasn't been checked against measurements. The work functions missed our check, on 24 clean faces of ten elements, in films of 1.5 nm or more, against Derry, Kern and Worth's recommended values (as arXiv:1902.07811 quotes them). On average r²SCAN's were 0.28 eV (5.9%) off, PBEsol's 0.20 eV (4.2%) and RPBE's 0.41 eV (8.7%), mostly too low, where our mark was 5%. Their changes between faces were 38 to 43% off, against a mark of 35%, though about 89% had the right sign.", "results": {"r²SCAN": {"ballistic_conductance_along": {"[111]": {"in_quanta_of_2e2_over_h": 6.49, "per_area_of_the_cross_section_per_fOhm_m2": 1.73, "the_bulk's_per_fOhm_m2": 0.834, "over_the_bulk's": 2.07, "quanta_with_the_chemical_potential_shifted_by_eV": {"-0.2": 6.17, "-0.1": 6.91, "+0.1": 6.01, "+0.2": 5.95}, "conductivity_over_the_bulk's_if_all_states_had_one_lifetime": 1.23}}, "density_of_states_at_the_chemical_potential_per_eV_and_atom_of_the_conductor": 1.11, "the_bulk's_density_of_states": 0.37, "work_function_eV": 4.3, "excess_energy_eV_per_atom": 2.493, "excess_energy_per_nominal_surface_J_m2": 3.8}, "PBEsol": {"lengths_scaled_by": 0.9949, "ballistic_conductance_along": {"[111]": {"in_quanta_of_2e2_over_h": 6.12, "per_area_of_the_cross_section_per_fOhm_m2": 1.65, "the_bulk's_per_fOhm_m2": 0.953, "over_the_bulk's": 1.73, "quanta_with_the_chemical_potential_shifted_by_eV": {"-0.2": 6.58, "-0.1": 6.79, "+0.1": 5.99, "+0.2": 5.91}, "conductivity_over_the_bulk's_if_all_states_had_one_lifetime": 1.04}}, "density_of_states_at_the_chemical_potential_per_eV_and_atom_of_the_conductor": 0.99, "the_bulk's_density_of_states": 0.442, "work_function_eV": 4.39, "excess_energy_eV_per_atom": 2.508, "excess_energy_per_nominal_surface_J_m2": 3.87}, "RPBE": {"lengths_scaled_by": 1.008, "ballistic_conductance_along": {"[111]": {"in_quanta_of_2e2_over_h": 6.18, "per_area_of_the_cross_section_per_fOhm_m2": 1.62, "the_bulk's_per_fOhm_m2": 0.862, "over_the_bulk's": 1.88, "quanta_with_the_chemical_potential_shifted_by_eV": {"-0.2": 6.21, "-0.1": 6.81, "+0.1": 6.0, "+0.2": 5.89}, "conductivity_over_the_bulk's_if_all_states_had_one_lifetime": 1.14}}, "density_of_states_at_the_chemical_potential_per_eV_and_atom_of_the_conductor": 1.05, "the_bulk's_density_of_states": 0.428, "work_function_eV": 4.18, "excess_energy_eV_per_atom": 2.193, "excess_energy_per_nominal_surface_J_m2": 3.29}, "PBEsol+SOC": {"lengths_scaled_by": 0.9949, "ballistic_conductance_along": {"[111]": {"in_quanta_of_2e2_over_h": 5.97, "per_area_of_the_cross_section_per_fOhm_m2": 1.61, "the_bulk's_per_fOhm_m2": 0.869, "over_the_bulk's": 1.85, "quanta_with_the_chemical_potential_shifted_by_eV": {"-0.2": 4.67, "-0.1": 5.4, "+0.1": 6.0, "+0.2": 5.83}, "conductivity_over_the_bulk's_if_all_states_had_one_lifetime": 1.03}}, "density_of_states_at_the_chemical_potential_per_eV_and_atom_of_the_conductor": 1.24, "the_bulk's_density_of_states": 0.411}}, "agreement_on_the_conductance_per_area": {"[111]": {"range_across_methods_as_percent_of_their_mean": 7, "it_is": "above the bulk's in every method"}}, "inside_the_wire": {"about": "In r²SCAN. The shares of the conductance along [111] weigh each state by its projections on the atoms' spheres, which favour d orbitals.", "a_bond_joins_atoms_of_the_ideal_cut_within_A": 3.3, "percent_of_the_bulk's_bonds_lost": 46, "mean_change_in_a_bond's_length_percent": -4.6, "widest_distance_across_between_nuclei_A": 4.7, "percent_of_atoms_that_lost_a_bond": 100, "percent_of_the_conductance_on_those": 100}, "structure_in_r²SCAN": {"repeat_A": [[2.7477, 0.0, 0.0]], "currents'_directions": {"[111]": [1.0, 0.0, 0.0]}, "atoms_A": [["W", 0.0, 4.125, 6.281], ["W", 1.811, 5.372, 8.378], ["W", 0.936, 2.878, 8.378], ["W", 1.025, 6.459, 6.343], ["W", 1.722, 1.791, 6.343]]}, "run_times": ["r²SCAN relaxation of a bulk crystal, in VASP, 2 runs (1 atoms): 13 to 32 s each on 16 vCPUs (AMD EPYC, Intel Xeon).", "r²SCAN bands of a bulk crystal, in VASP (1 atoms): 272 s on 16 vCPUs (AMD EPYC).", "PBEsol relaxation of a bulk crystal, in VASP, 2 runs (1 atoms): 5 to 12 s each on 16 vCPUs (AMD EPYC).", "PBEsol bands of a bulk crystal, in VASP (1 atoms): 67 s on 16 vCPUs (Intel Xeon).", "RPBE relaxation of a bulk crystal, in VASP, 2 runs (1 atoms): 11 to 16 s each on 16 vCPUs (AMD EPYC, Intel Xeon).", "RPBE bands of a bulk crystal, in VASP (1 atoms): 48 s on 16 vCPUs (Intel Xeon).", "PBEsol bands with spin–orbit coupling of a bulk crystal, in VASP (1 atoms): 193 s on 16 vCPUs (Intel Xeon).", "PBEsol relaxation of a wire, in VASP, 2 runs (5 atoms): 92 to 149 s each on 16 vCPUs (AMD EPYC, Intel Xeon).", "r²SCAN relaxation of a wire, in VASP (5 atoms): 95 s on 16 vCPUs (AMD EPYC).", "r²SCAN single point of a wire, in VASP, 4 runs (5 atoms): 121 to 1,914 s each on 16 vCPUs (AMD EPYC, Intel Xeon).", "r²SCAN bands of a wire, in VASP (5 atoms): 570 s on 16 vCPUs (AMD EPYC).", "r²SCAN single point of a bulk crystal, in VASP (1 atoms): 38 s on 16 vCPUs (Intel Xeon).", "PBEsol bands of a wire, in VASP (5 atoms): 204 s on 16 vCPUs (Intel Xeon).", "PBEsol single point of a bulk crystal, in VASP (1 atoms): 21 s on 16 vCPUs (Intel Xeon).", "RPBE bands of a wire, in VASP (5 atoms): 163 s on 16 vCPUs (AMD EPYC).", "RPBE single point of a bulk crystal, in VASP (1 atoms): 18 s on 16 vCPUs (Intel Xeon).", "PBEsol bands with spin–orbit coupling of a wire, in VASP (5 atoms): 645 s on 16 vCPUs (AMD EPYC)."]}